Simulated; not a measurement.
{"formula": "Sr6P2NS", "space_group": "P2_1/c", "property": "electric field gradients and quadrupole couplings", "method": {"name": "r²SCAN+rVV10", "program": "dft", "known_error": "In our tests on 74 crystals, none a known magnet or with a U, 83 quadrupole couplings lay typically 10% from the measured ones, but small ones can be far off, and in four salts with nearly degenerate d orbitals Fe's Mössbauer splittings were mostly 1.6 to 3 times too large."}, "notes": ["The gradients are for atoms at rest. Vzz is the tensor's principal value of largest size. A coupling is the size of eQVzz/h, for the isotope's tabulated quadrupole moment Q (Stone, IAEA, INDC(NDS)-0833, 2021). A site's number counts its element's sites in the structure's order.", "The gradients are those of the magnetic state, whose order, uneven filling of the orbitals or slight distortion can give a site a gradient or an asymmetry that the structure's symmetry forbids. Where it makes a site's atoms differ, the largest is given. An NQR line leaves out the hyperfine field of that order, which would split it."], "caution": "Some of these results are doubtful; see the notes after them.", "structure": {"cell": {"a": 7.016, "b": 7.871, "c": 12.436, "beta": 124.57}, "sites": [["Sr", "4e", 0.1017, 0.2069, 0.435], ["Sr", "4e", 0.2368, 0.6738, 0.4361], ["Sr", "4e", 0.3623, 0.0476, 0.2335], ["P", "4e", 0.2076, 0.0944, 0.7486], ["N", "2a", 0, 0, 0], ["S", "2d", 0.5, 0, 0.5]], "relaxed_in": "r²SCAN+rVV10", "starting_structure": "a calculated one from the Alexandria database"}, "values": {"sites": {"Sr1": {"Vzz_1e21_V_per_m2": -10.5, "asymmetry": 0.15, "isotope": "87Sr", "quadrupole_coupling_size_MHz": 77.6, "highest_NQR_line_MHz": 12.9}, "Sr2": {"Vzz_1e21_V_per_m2": -8.53, "asymmetry": 0.29, "isotope": "87Sr", "quadrupole_coupling_size_MHz": 62.9, "highest_NQR_line_MHz": 10.4}, "Sr3": {"Vzz_1e21_V_per_m2": 8.6, "asymmetry": 0.63, "isotope": "87Sr", "quadrupole_coupling_size_MHz": 63.4, "highest_NQR_line_MHz": 10.2}, "P": {"Vzz_1e21_V_per_m2": -1.87, "asymmetry": 0.6}, "N": {"Vzz_1e21_V_per_m2": -1.38, "asymmetry": 0.9, "Vzz_axis": "at 39° to its shortest bond (to Sr)", "isotope": "14N", "quadrupole_coupling_size_MHz": 0.684, "highest_NQR_line_MHz": 0.667}, "S": {"Vzz_1e21_V_per_m2": -2.43, "asymmetry": 0.89, "isotope": "33S", "quadrupole_coupling_size_MHz": 4.08, "highest_NQR_line_MHz": 2.29}}}, "ground_state": {"method": "r²SCAN+rVV10", "program": "dft", "energy_above_hull_meV_per_atom": 82, "magnetic_order": "ferromagnetic", "kind_of_order_is_decided_in_this_method": false}, "notes_on_the_results": {"notes": ["By Löwdin's projections, N's p orbital along the axis of Vzz holds 1.44 electrons, and the two across it 1.40 each on average. These counts move charge from anions to cations, so they compare only between sites with like neighbours, and to about 0.03 electron. In our tests an imbalance of under 0.2 electron followed the gradient poorly.", "At Sr1, Sr2, Sr3, P and S, a coarser mesh of k-points may change the gradient by up to a quarter, or by 0.04 × 10²¹ V/m² where it is small.", "Where the asymmetry is near 1, Vzz's sign and axis say little.", "The remaining notes are on the crystal's structure and ground state.", "The magnetic order is undecided, since a rougher run with opposed spins, which are slight within the atomic spheres, ended near or below parallel spins and wasn't followed up. DFT often gives a metal weak moments that the real one lacks, so this one's may not be real."]}, "run_times": {"this_property": ["r²SCAN+rVV10 single point with electric field gradients, 2 runs (20 atoms, spin-polarised): 87 s (160 k-points) and 1.9 min (336 k-points) on 16 vCPUs (Intel Xeon).", "r²SCAN+rVV10 single point (20 atoms, 160 k-points, spin-polarised): 95 s on 16 vCPUs (Intel Xeon).", "Together these used 79 vCPU-minutes."]}}